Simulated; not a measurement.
{"title": "Cl₂ breaking the Si–Si back bond of (*Si)(*SiH)₂SiH, on Si(110), with one H on each top Si atom", "sort": "cleavage of a back bond", "process": "chemical etching, by neutral molecules or atoms in a vacuum, with no ions, light or solvent", "equation": "(*Si)(*SiH)₂SiH + Cl₂(g) → (*SiH)₂SiHCl + *SiCl", "notation": "A star marks an atom that is bound to the rest of the solid, a dot a dangling bond, and (g) one molecule or atom in the gas.", "surface": "Si(110), with one H on each top Si atom.", "molecules": ["Cl₂, chlorine"], "series": [{"series": "A molecule breaks one of a surface atom's bonds (the proton's relay: none; the surface: Si(110), with one H on each top Si atom; the site: 1; the bond: to *Si (a back bond); the atom's end groups: H; the atom's bonds to the solid: 3)", "what_changes": "the etchant", "here": "Cl₂"}, {"series": "A molecule breaks one of a surface atom's bonds (the etchant: Cl₂; the proton's relay: none; the surface: Si(110), with one H on each top Si atom; the site: 1; the atom's end groups: H; the atom's bonds to the solid: 3; the kind of bond: one to the solid)", "what_changes": "the bond", "here": "to *Si (a back bond)"}, {"series": "A molecule breaks one of a surface atom's bonds (the etchant: Cl₂; the proton's relay: none; the surface: Si(110), with one H on each top Si atom; the site: 1; the bond: to *Si (a back bond); the atom's bonds to the solid: 3)", "what_changes": "the atom's end groups", "here": "H"}, {"series": "A molecule breaks one of a surface atom's bonds (the etchant: Cl₂; the proton's relay: none; the atom's end groups: H; the atom's bonds to the solid: 3; the kind of bond: one to the solid)", "what_changes": "the surface and its site, and where an atom has unlike bonds the one that breaks", "here": "Si(110), with one H on each top Si atom; site 1; (*Si)(*SiH)₂SiH; bond to *Si (a back bond)"}], "method": {"slab": "The slab was cut from the bulk crystal, with 5 atomic layers and an H-capped back. The lowest layer and its H are held. For this record DFT relaxed all but the 24 held atoms of the slab's 84 (Si₆₀H₂₄), in a periodic cell of 11.53 by 10.87 Å at 90° (1.25 nm²) that is 25 Å high. The cell's sides and the held atoms' places were set beforehand, with our DFT code, another plane-wave PAW code.", "dft": "Plane-wave PAW DFT in VASP 6.6.1, with a cutoff of 500 eV, a 2×2 mesh of k-points shifted from Γ by 0.5 and 0.5 of a step, Gaussian smearing of 0.01 eV and a dipole correction. Each gas is one molecule in a box, at the same cutoff. The PAW datasets are VASP's Cl_h, H_GW and Si, whose projectors are applied in real space on slabs. Structures were converged on r²SCAN+rVV10's own forces, to 0.03 eV/Å unless a doubt says otherwise, by our optimiser, in which a learned potential only chooses the next point. Each energy is then a single point from a fresh start, with its total moment held at a whole number. Where a closed shell on a slab had orbitals that polarise easily, or a narrow gap, a start with opposed moments was tried too, and a triplet if that won, if the gap was narrow or, in r²SCAN+rVV10, if one atom had filled and empty levels close together. A molecule with a small gap was tried at other total moments. Other methods began from r²SCAN+rVV10's moments, and on a slab kept an open shell's total. The lowest state is given, and that search can miss a lower one. The values in HSE06-D3(BJ), rev-vdW-DF2 and RPBE are such single points on r²SCAN+rVV10's structures, and not those methods' own minima or saddles. RPBE has no dispersion term, so can put a state that dispersion binds, as it does a large adsorbed molecule, far too high. Short launches in RPBE start each run, seed its spins, and print the charges of r²SCAN+rVV10's orbitals, which they then hold still. Their energies and forces, of which VASP can warn, aren't used. HSE06's exact exchange is on VASP's coarser grid (PRECFOCK = Fast), which by an estimate puts about 1% of such cases off by 0.02 to 0.05 eV, or over 10% of a small value.", "search": "Paths were searched with the potential PET-MAD (PET-MAD-S 1.6, learned from r²SCAN without spin), with D3(BJ) added. From 1 choice of reacting atoms it relaxed 80 poses with the bonds half made, tried to climb from 16 of them to saddles, and drove the bonds from 26 other starts, and found 0 paths. A path, or another reaction altogether, may exist. Beside those counts, a second search from 34 new starts, with another learned potential, offered DFT no further path. Paths that begin after some other reaction were refused. Products with no other broken bond were also sought from every side of the bond. A further try sought open lines along which to lead the etchant to the bond, but none looked promising in PET-MAD, so DFT followed none.", "zero_point_terms": "They are harmonic, from the vibrations of 12 atoms at and around the reacting bonds, with all the others held. DFT's are from central differences of 0.03 Å, which soften the turning of an X–H, so that a free H₂'s or HF's reads up to about 200i cm⁻¹. "}, "known_errors": ["Where 17 saddles from the same search were set against experiments, mostly for small molecules on silicon and metals, r²SCAN+rVV10's energy from the gas was off by 0.38 eV on average (70% of their mean size), and too low in 16. Against seven measured activation energies of eliminations from silanes, halodisilanes and germanes in the gas, r²SCAN+rVV10 with zero-point terms was off by 0.18 eV on average (8%), and missed our mark on the changes between like reactions (0.28 eV off, or about 100% of their mean size). On those molecules ωB97M-V (7%) and CCSD(T) (5%) met our marks. The highest step of one atom's removal didn't predict the measured activation energies of eight whole etches of Si and SiO₂, and missed our mark. Three of those, all by halogens or their atoms, had a stage for which no path to a stable product was found, and the other five were off by 0.8 eV on average (about 80%). These checks, and any counts of repeated searches, are from calculations in our DFT code, another code. The quickest 26 of 28 steps that were searched afresh in both codes had the same sort of outcome, though in one a search found only a part of the path. Their r²SCAN+rVV10 barriers and other energies differed by a mean 0.018 eV (under 2%), and by at most 0.05 eV but for two reaction energies (0.13 and 0.28 eV), whose searches probably found different products. The other 2 weren't compared.", "In a random 44 steps with a whole barrier, a harder search from another seed moved that by a mean 0.04 eV (3%), and lowered no highest saddle by over 0.05 eV, but in two it found only a barrier 0.3 or 0.5 eV (5 or 48%) higher. Of eight with a partial or stray path, it lowered one by 1.05 eV (75% of those barriers' mean). Of 11 with no barrier, it gave a saddle in one. ", "Energies are electronic ones, extrapolated to no smearing, with no zero-point, thermal or entropy terms and no spin–orbit coupling. They hold for this slab and coverage, and the slab's size wasn't varied for this case."], "doubts": ["In this step both of the molecule's halves form new bonds. A step in which one atom is taken and the rest escapes as a radical wasn't searched, and may be easier."], "reacting_bonds": {"mechanism_searched": "The reacting Si atom gains Cl, and the Si atom from which it parts gains Cl.", "where_the_product's_search_began": "directly", "bonds_to_form": ["Si49–Cl85", "Si46–Cl86"], "bonds_to_break": ["Cl85–Cl86", "Si49–Si46"]}, "outcome": "No path for this step was found, so the barrier is unknown. The search ended thus: “The search with the potential found no path.” The product is the lowest that a separate search with the potential found, relaxed by DFT.", "values": [{"quantity": "barrier", "definition": "No path was found.", "eV": null}, {"quantity": "reaction energy", "definition": "The energy of the surface after the step less that of the reactants apart. It's negative where the step releases energy.", "eV": {"r²SCAN+rVV10": -2.51, "HSE06-D3(BJ)": -2.43, "rev-vdW-DF2": -2.36, "RPBE": -1.63}, "agreement": "The slab's 3 methods with dispersion agree on the sign, and span 0.15 eV, or 6% of r²SCAN+rVV10's value. RPBE, without dispersion, has the same sign as r²SCAN+rVV10.", "zero_point_term_to_add_eV": {"r²SCAN+rVV10": 0.05}}], "states": {"about": "All of these are r²SCAN+rVV10's, unless a key names another method. An atom's number is its place in the cell, and a bonded neighbour is any atom within about 1.3 times the sum of the covalent radii, which at a saddle can be a mere contact. Energies count from the surface before the step, with any arriving gas far away. Stiff vibrations are the harmonic ones above 1300 cm⁻¹, of the atoms around the reacting bonds alone. A slab's gap and edges are those of the whole thin slab at its k-points, surface states and underside included, so they aren't the material's own. Those points omit Γ, so they can overstate even the slab's gap, and serve only to compare states. Where a molecule has no bound empty level, its LUMO is a state of its box. The dipole is the whole cell's, and is positive where its positive end is on top. Bader's charges are left out where their basins were doubtful, and on a slab with covalent bonds between like atoms, where their signs can mislead. Hirshfeld's are on another scale, and are usually several times smaller. ", "in_order": [{"state": "the surface before the step", "is": "a minimum", "lengths_Å": {"Si49–Si46": 2.35}, "stiff_vibrations_per_cm": [2145, 2145, 2150], "bonded_neighbours_Å": {"Si46": "Si49 2.35, Si28 2.35, Si37 2.35, Si39 2.35", "Si49": "H73 1.49, Si56 2.34, Si58 2.34, Si46 2.35"}, "hirshfeld_charges_e": {"Si46": 0.0, "Si49": 0.07}, "gap_eV": {"r²SCAN+rVV10": 2.07, "HSE06-D3(BJ)": 2.51}, "band_edges_from_the_vacuum_eV": {"r²SCAN+rVV10": {"highest_filled": -5.31, "lowest_empty": -3.23}, "HSE06-D3(BJ)": {"highest_filled": -5.54, "lowest_empty": -3.03}}, "dipole_e_Å": 0.0}, {"state": "the arriving gas", "is": "a molecule of Cl₂", "lengths_Å": {"Cl85–Cl86": 1.99}, "bonded_neighbours_Å": {"Cl85": "Cl86 1.99", "Cl86": "Cl85 1.99"}, "hirshfeld_charges_e": {"Cl85": 0.0, "Cl86": 0.0}, "homo_lumo_gap_eV": {"r²SCAN+rVV10": 3.5, "HSE06-D3(BJ)": 4.8}}, {"state": "the surface after the step", "is": "a minimum", "energy_eV": -2.51, "lengths_Å": {"Si49–Cl85": 2.08, "Si46–Cl86": 2.1, "Cl85–Cl86": 3.15, "Si49–Si46": 4.76}, "stiff_vibrations_per_cm": [2136, 2137, 2179], "bonded_neighbours_Å": {"Si46": "Cl86 2.10, Si39 2.33, Si37 2.33, Si28 2.35", "Si49": "H73 1.49, Cl85 2.08, Si56 2.39, Si58 2.39", "Cl85": "Si49 2.08", "Cl86": "Si46 2.10"}, "hirshfeld_charges_e": {"Si46": 0.09, "Si49": 0.16, "Cl85": -0.12, "Cl86": -0.03}, "gap_eV": {"r²SCAN+rVV10": 2.1, "HSE06-D3(BJ)": 2.53}, "band_edges_from_the_vacuum_eV": {"r²SCAN+rVV10": {"highest_filled": -5.65, "lowest_empty": -3.55}, "HSE06-D3(BJ)": {"highest_filled": -5.9, "lowest_empty": -3.36}}, "dipole_e_Å": -0.24}]}, "structures": {"about": "Positions in Å of the reacting groups and the atoms that hold them, with the vacuum along +z. The minima and saddles are r²SCAN+rVV10's. The slab is periodic in its plane, so two bonded atoms may be printed a cell apart.", "the surface before the step": "Si28 5.77 4.08 11.04; Si37 3.84 1.36 12.96; Si39 7.69 1.36 12.96; Si46 5.77 2.72 12.96; Si49 5.77 4.09 14.87; Si56 3.84 5.43 14.87; Si58 7.69 5.43 14.87; H73 5.77 3.21 16.08", "the surface after the step": "Si28 5.77 4.10 11.06; Si37 3.78 1.28 12.87; Si39 7.75 1.28 12.87; Si46 5.77 2.50 12.78; Si49 5.76 5.69 16.31; Si56 3.70 5.78 15.11; Si58 7.83 5.78 15.11; H73 5.76 6.92 17.14; Cl85 5.76 4.19 17.75; Cl86 5.77 3.19 14.76"}, "run_times": ["search for the step's paths with the learned potential PET-MAD and D3(BJ), 2 runs (86 atoms): 1,222 to 3,961 s each on 16 vCPUs (AMD EPYC).", "starts for a second search with the learned potential PET-MAD and D3(BJ), 2 runs (86 atoms): 307 to 333 s each on 8 vCPUs (AMD EPYC).", "searches for saddles and their ends with a learned potential, and not DFT, 2 runs (86 atoms): 74 to 153 s each on one shared H100.", "search for the lowest product with the learned potential PET-MAD and D3(BJ) (86 atoms): 311 s on 16 vCPUs (AMD EPYC).", "single points on a second search's paths with the learned potential PET-MAD and D3(BJ) (86 atoms): 26 s on 4 vCPUs (Intel Xeon).", "single points of a molecule or a capped cluster in HSE06-D3(BJ), ωB97M-V, r²SCAN+rVV10, in a triple-zeta basis, in PySCF, 5 runs (2 to 22 atoms): 11 to 209 s each on 8 vCPUs (AMD EPYC, Intel Xeon).", "CCSD(T) of a molecule or a capped cluster in a triple-zeta basis, with MP2 in a quadruple-zeta one, in PySCF, 2 runs (2 to 20 atoms): 8 to 280 s each on 8 vCPUs (Intel Xeon).", "CCSD(T) of a molecule or a capped cluster in a triple-zeta basis, with MP2 in a quadruple-zeta one, in PySCF, 3 runs (22 atoms): 743 to 819 s each on 16 vCPUs (AMD EPYC, Intel Xeon).", "search for open lines to the bond with the learned potential PET-MAD and D3(BJ) (86 atoms): 618 s on 16 vCPUs (AMD EPYC).", "search for an intact product with the learned potential PET-MAD and D3(BJ) (86 atoms): 368 s on 16 vCPUs (Intel Xeon)."]}